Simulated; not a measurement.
{"formula": "MnFe2Ti3(PO4)6", "space_group": "P1", "property": "a calculation that gave no result", "of": {"calculation": "the dielectric response"}, "method": {"name": "the dielectric response, for the crystal as relaxed in r²SCAN+U (U = 1.7 eV on Mn, 2.5 eV on Fe and 1.4 eV on Ti)", "program": "dft"}, "notes": ["Perturbation theory here doesn't take r²SCAN+U with spin. So this calculation moves atoms for the vibrations and the Born charges, and takes the electronic permittivity from HSE06, or failing that from PBEsol. It also repeats the whole in PBEsol, for comparison.", "The remaining notes are on the crystal's structure and ground state.", "In our tests on oxides, the gap in r²SCAN with a U missed measured ones by 0.5 eV on average, and was about as often too wide as too narrow.", "r²SCAN+U can choose the wrong magnetic order, or give one to a crystal that really has none.", "With a U, an order of the d orbitals can distort a crystal far more than it really does."], "caution": "The crystal's structure or ground state is in some doubt; see the notes after the results.", "structure": {"cell": {"a": 8.443, "b": 8.518, "c": 8.519, "alpha": 60.83, "beta": 61.1, "gamma": 61.12}, "sites": [["Mn", "1a", 0, 0, 0], ["Fe", "1a", 0.1384, 0.1439, 0.1405], ["Fe", "1a", 0.6404, 0.6451, 0.6419], ["Ti", "1a", 0.2844, 0.289, 0.2864], ["Ti", "1a", 0.4973, 0.4993, 0.4972], ["Ti", "1a", 0.7876, 0.7932, 0.7908], ["P", "1a", 0.0966, 0.6831, 0.4006], ["P", "1a", 0.1943, 0.599, 0.8956], ["P", "1a", 0.3988, 0.1008, 0.6829], ["P", "1a", 0.5935, 0.8995, 0.1921], ["P", "1a", 0.6822, 0.4027, 0.0994], ["P", "1a", 0.8958, 0.195, 0.5958], ["O", "1a", 0.025, 0.6533, 0.8319], ["O", "1a", 0.0574, 0.2008, 0.4011], ["O", "1a", 0.1035, 0.8714, 0.2445], ["O", "1a", 0.1401, 0.5227, 0.334], ["O", "1a", 0.1754, 0.7481, 0.9524], ["O", "1a", 0.1972, 0.4049, 0.0576], ["O", "1a", 0.2433, 0.1036, 0.8718], ["O", "1a", 0.2477, 0.6152, 0.4907], ["O", "1a", 0.3337, 0.1437, 0.5209], ["O", "1a", 0.3907, 0.5661, 0.7348], ["O", "1a", 0.3976, 0.0605, 0.1962], ["O", "1a", 0.4862, 0.2529, 0.617], ["O", "1a", 0.5224, 0.3344, 0.1408], ["O", "1a", 0.5569, 0.9038, 0.7017], ["O", "1a", 0.5609, 0.7373, 0.3855], ["O", "1a", 0.6137, 0.489, 0.2516], ["O", "1a", 0.6483, 0.8374, 0.0233], ["O", "1a", 0.699, 0.5615, 0.9033], ["O", "1a", 0.7359, 0.3904, 0.5604], ["O", "1a", 0.7436, 0.9576, 0.1726], ["O", "1a", 0.8327, 0.0269, 0.6479], ["O", "1a", 0.8733, 0.2483, 0.1042], ["O", "1a", 0.8975, 0.7007, 0.5571], ["O", "1a", 0.9532, 0.173, 0.7465]], "relaxed_in": "r²SCAN+U (U = 1.7 eV on Mn, 2.5 eV on Fe and 1.4 eV on Ti)", "starting_structure": "a calculated one from the Materials Project"}, "ground_state": {"method": "r²SCAN+U", "program": "dft", "energy_above_hull_meV_per_atom": 26, "magnetic_order": "antiferromagnetic"}, "notes_on_the_results": {"notes": ["It was stopped before it finished.", "The remaining notes are on the crystal's structure and ground state.", "The crystal's structure is within 0.1 Å of space group R3.", "The crystal's relaxation began in space group R3 with 36 atoms in the primitive cell, and didn't keep that symmetry."]}, "run_times": {"this_calculation": ["r²SCAN+U finite-difference Γ-point phonons with their ground state, unfinished (72 atoms, 32 k-points, spin-polarised): 16 h on 16 vCPUs (Intel Xeon)."]}}